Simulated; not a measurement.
{"formula": "La2MgAg3Zn4", "space_group": "P-4m2", "property": "optical response and colour of a metal", "method": {"name": "r²SCAN", "program": "dft", "known_error": "In our tests on 21 metals, its reflectance near 633 nm missed the measured one by 4 percentage points in the median, but by 19 to 28 in copper, TiN and AuAl₂, and in an earlier test by 38 in VN."}, "notes": ["The spectrum is that of independent particles, without local fields or spin–orbit coupling. The free electrons' damping isn't calculated, but taken as 0.1 eV. The transitions between bands are smeared by 0.1 eV, and their lifetimes, which would smooth peaks and dips, are left out.", "A reflectance is a flat surface's at normal incidence, and the colour is that of its mirror reflection in daylight. They and ε are means over polarisations. The film is free-standing and has that mean ε, and the sunlight is AM1.5G. The sphere is far smaller than the wavelength, and a value for a range is a mean over photon energy.", "r²SCAN puts the filled d bands of Ag too high, so any transitions from them begin too low, in a true metal by some tenths of an eV. r²SCAN misplaces the f levels of La, so the transitions from or to them are unreliable.", "The lowest plasmon is taken as the first energy at which ε₁ rises through zero with an ε₂ under 2, or under 5 if that zero is sharp. The strongest peak of energy loss can lie far higher. Over 8 eV ε₁ often grazes zero, so the plasmon can be many eV wide, and another zero could have counted. Its energy hasn't been tested against measurement."], "values": {"unscreened_plasma_energy_of_free_electrons_eV": 5.03, "least_unscreened_plasma_energy_over_polarisations_eV": 4.31, "polarisation_of_plasmon_and_onset": "across c", "lowest_plasmon_eV": 11.24, "interband_onset_eV": null, "reflectance_percent": {"450 nm": 51, "550 nm": 63, "633 nm": 62, "650 nm": 62}, "permittivity_at_633_nm": {"ε1": -7.7, "ε2": 13}, "interband_ε2": {"0.5 eV": 105, "0.75 eV": 47, "1 eV": 29, "1.25 eV": 20, "1.5 eV": 12, "2 eV": 13, "3 eV": 7.9, "5 eV": 5.0}, "plasmonic_quality_−ε1/ε2_at_633_nm": 0.6, "colour_CIELAB": {"L*": 83, "a*": -3, "b*": 9, "C*": 10}, "sunlight_absorbed_by_an_opaque_piece_percent": 30, "daylight_through_a_10_nm_film_percent": 35, "width_of_hyperbolic_range_eV": 0.0, "absorption_of_a_small_sphere_in_water_um2_per_um3": {"400 to 700 nm": 26, "700 to 1350 nm": 4.9}, "mean_interband_ε2_from_800_to_2500_nm": 36}, "structure": {"cell": {"a": 4.25, "c": 11.809}, "sites": [["La", "2g", 0, 0.5, 0.2593], ["Mg", "1a", 0, 0, 0], ["Ag", "1b", 0.5, 0.5, 0], ["Ag", "2g", 0, 0.5, 0.6327], ["Zn", "1c", 0.5, 0.5, 0.5], ["Zn", "1d", 0, 0, 0.5], ["Zn", "2g", 0, 0.5, 0.855]], "relaxed_in": "r²SCAN", "starting_structure": "a calculated one from the Alexandria database"}, "ground_state": {"method": "r²SCAN", "program": "dft", "energy_above_hull_meV_per_atom": 73, "magnetic_order": "none"}, "notes_on_the_results": {"notes": ["The free electrons' plasma energy is 5.03 eV (5.4 across c and 4.3 along c). The plasmon is given for light polarised across c, where the crystal conducts best. With the transitions between bands, the lowest plasmon lies at 11.24 eV, where that polarisation's ε₁ rises through zero and ε₂, with the free electrons' part, is 0.83.", "Up to 8 eV, the mean ε₂ of the transitions between bands has a local peak of 7.9 at 4.0 eV. For light polarised across c, the ε₂ of the transitions between bands is already over 1 at 0.3 eV, the lowest energy that is looked at, so no onset is given. A clear window, in which it stays under 1 just above the plasmon, is looked for only where the plasmon lies under 5 eV.", "At 633 nm, by axis, ε is −9.8 + 12i across c and −3.7 + 15i along c. Depending on the polarisation, it reflects 66% across c and 54% along c, a contrast of 12 points.", "The absorption of a small sphere of it in water has no strong, clear peak between 0.5 and 5 eV, but rises to 87 μm² per μm³ by 5 eV. The sphere's plasmon needs ε₁ near −3.5 and a small ε₂.", "From 3.34 eV to 3.95 eV, ε₁ is negative for one polarisation and positive for another, and that is the widest of several such stretches. But to count as hyperbolic it has to be larger in size than ε₂ in both, and no such range is 0.05 eV wide. Within that stretch it comes nearest at 3.72 eV, where ε is −2.8 + 5.3i across c and 3.1 + 8.4i along c."]}, "run_times": {"this_property": ["r²SCAN single point with independent-particle optics (10 atoms, 294 k-points, 147-point k-mesh for the optics, 158 bands, k·p interpolation between the k-points): 96 s on 4 vCPUs (AMD EPYC)."]}}